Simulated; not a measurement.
{"formula": "CuZn3InS5", "space_group": "P1", "property": "infrared spectrum", "method": {"name": "r²SCAN, from the harmonic vibrations at Γ and the Born charges", "program": "dft", "known_error": "In our tests of r²SCAN on 200 measured infrared and Raman lines of 41 crystals, half of the frequencies were within 1.6% and nine in ten within 7%, soft ones worst, but no intensity was compared with a measurement."}, "notes": ["By symmetry, the optical modes are 57A, seen in both Raman and infrared spectra.", "Only a few kinds of bond are examined in naming a mode's motion, so it may also stretch others.", "The lines are at their harmonic, transverse frequencies. Stability away from Γ wasn't calculated. Intensities are areas, averaged over directions and for a mole of the formula as it's written. A relative one has the largest as 100. Only the main shares of the kinetic energy are given.", "The remaining notes are on the crystal's structure and ground state.", "r²SCAN puts Cu's and Ag's filled d levels too high, so such a compound's gap is typically 0.6 to 1.1 eV too narrow, and can close."], "caution": "Some of these results are doubtful; see the notes after them.", "values": {"infrared_active_lines": 57, "strongest_line_cm-1": 264, "its_intensity_km_per_mol": 623, "total_intensity_km_per_mol": 2492, "highest_polar_longitudinal_frequency_cm-1": 350, "lines": [{"frequency_cm-1": 63, "symmetry": "A", "relative_intensity": 0, "raman_active": true, "kinetic_energy": "In 33%, Zn 29%, S 21%"}, {"frequency_cm-1": 63, "symmetry": "A", "relative_intensity": 0, "raman_active": true, "kinetic_energy": "In 35%, Zn 27%, S 21%"}, {"frequency_cm-1": 71, "symmetry": "A", "relative_intensity": 0, "raman_active": true, "kinetic_energy": "In 49%, Zn 30%, S 18%"}, {"frequency_cm-1": 75, "symmetry": "A", "relative_intensity": 0, "raman_active": true, "kinetic_energy": "Cu 36%, Zn 33%, S 20%"}, {"frequency_cm-1": 76, "symmetry": "A", "relative_intensity": 0, "raman_active": true, "kinetic_energy": "Cu 34%, Zn 31%, S 19%"}, {"frequency_cm-1": 79, "symmetry": "A", "relative_intensity": 0, "raman_active": true, "kinetic_energy": "Zn 51%, Cu 20%, S 20%"}, {"frequency_cm-1": 86, "symmetry": "A", "relative_intensity": 0, "raman_active": true, "kinetic_energy": "Cu 39%, Zn 27%, In 19%"}, {"frequency_cm-1": 87, "symmetry": "A", "relative_intensity": 0, "raman_active": true, "kinetic_energy": "Cu 39%, In 24%, Zn 23%"}, {"frequency_cm-1": 89, "symmetry": "A", "relative_intensity": 0, "raman_active": true, "kinetic_energy": "Cu 34%, Zn 32%, In 20%"}, {"frequency_cm-1": 92, "symmetry": "A", "relative_intensity": 0, "raman_active": true, "kinetic_energy": "Zn 32%, Cu 30%, In 25%"}, {"frequency_cm-1": 95, "symmetry": "A", "relative_intensity": 0, "raman_active": true, "kinetic_energy": "Zn 49%, Cu 23%"}, {"frequency_cm-1": 97, "symmetry": "A", "relative_intensity": 0, "raman_active": true, "kinetic_energy": "Zn 50%, Cu 21%, In 15%"}, {"frequency_cm-1": 97, "symmetry": "A", "relative_intensity": 0, "raman_active": true, "kinetic_energy": "Zn 53%, In 17%, Cu 17%"}, {"frequency_cm-1": 99, "symmetry": "A", "relative_intensity": 0, "raman_active": true, "kinetic_energy": "Zn 55%, In 18%"}, {"frequency_cm-1": 105, "symmetry": "A", "relative_intensity": 0, "raman_active": true, "kinetic_energy": "Zn 71%"}, {"frequency_cm-1": 105, "symmetry": "A", "relative_intensity": 0, "raman_active": true, "kinetic_energy": "Zn 71%"}, {"frequency_cm-1": 111, "symmetry": "A", "relative_intensity": 0, "raman_active": true, "kinetic_energy": "Zn 66%"}, {"frequency_cm-1": 113, "symmetry": "A", "relative_intensity": 0, "raman_active": true, "kinetic_energy": "Zn 76%"}, {"frequency_cm-1": 133, "symmetry": "A", "relative_intensity": 0, "raman_active": true, "kinetic_energy": "Zn 54%, Cu 19%, S 15%"}, {"frequency_cm-1": 137, "symmetry": "A", "relative_intensity": 0, "raman_active": true, "kinetic_energy": "Zn 55%, S 17%, In 15%"}, {"frequency_cm-1": 154, "symmetry": "A", "relative_intensity": 0, "raman_active": true, "kinetic_energy": "Zn 61%, Cu 19%"}, {"frequency_cm-1": 157, "symmetry": "A", "relative_intensity": 0, "raman_active": true, "kinetic_energy": "Zn 60%, Cu 19%"}, {"frequency_cm-1": 163, "symmetry": "A", "relative_intensity": 0, "raman_active": true, "kinetic_energy": "Zn 58%, Cu 21%"}, {"frequency_cm-1": 165, "symmetry": "A", "relative_intensity": 0, "raman_active": true, "kinetic_energy": "Zn 61%, Cu 21%"}, {"frequency_cm-1": 168, "symmetry": "A", "relative_intensity": 0, "raman_active": true, "kinetic_energy": "Zn 62%, Cu 19%"}, {"frequency_cm-1": 170, "symmetry": "A", "relative_intensity": 0, "raman_active": true, "kinetic_energy": "Zn 73%, Cu 17%"}, {"frequency_cm-1": 183, "symmetry": "A", "relative_intensity": 0, "raman_active": true, "kinetic_energy": "Zn 86%"}, {"frequency_cm-1": 253, "symmetry": "A", "relative_intensity": 21, "raman_active": true, "kinetic_energy": "S 81%", "motion": "stretches Cu–S and Zn–S"}, {"frequency_cm-1": 256, "symmetry": "A", "relative_intensity": 82, "raman_active": true, "kinetic_energy": "S 74%, Zn 18%", "motion": "stretches Zn–S"}, {"frequency_cm-1": 260, "symmetry": "A", "relative_intensity": 67, "raman_active": true, "kinetic_energy": "S 74%, Zn 18%", "motion": "stretches Zn–S and Cu–S"}, {"frequency_cm-1": 264, "symmetry": "A", "relative_intensity": 100, "raman_active": true, "kinetic_energy": "S 70%, Zn 22%", "motion": "stretches Zn–S"}, {"frequency_cm-1": 267, "symmetry": "A", "relative_intensity": 2, "raman_active": true, "kinetic_energy": "S 79%, Zn 15%", "motion": "stretches Zn–S and Cu–S"}, {"frequency_cm-1": 274, "symmetry": "A", "relative_intensity": 12, "raman_active": true, "kinetic_energy": "S 81%", "motion": "stretches Zn–S"}, {"frequency_cm-1": 279, "symmetry": "A", "relative_intensity": 3, "raman_active": true, "kinetic_energy": "S 80%, Zn 15%", "motion": "stretches Zn–S"}, {"frequency_cm-1": 280, "symmetry": "A", "relative_intensity": 10, "raman_active": true, "kinetic_energy": "S 83%", "motion": "stretches Zn–S"}, {"frequency_cm-1": 282, "symmetry": "A", "relative_intensity": 2, "raman_active": true, "kinetic_energy": "S 89%", "motion": "stretches Zn–S and Cu–S"}, {"frequency_cm-1": 284, "symmetry": "A", "relative_intensity": 9, "raman_active": true, "kinetic_energy": "S 85%", "motion": "stretches Zn–S"}, {"frequency_cm-1": 288, "symmetry": "A", "relative_intensity": 0, "raman_active": true, "kinetic_energy": "S 83%", "motion": "stretches Zn–S"}, {"frequency_cm-1": 291, "symmetry": "A", "relative_intensity": 8, "raman_active": true, "kinetic_energy": "S 90%", "motion": "stretches Zn–S"}, {"frequency_cm-1": 293, "symmetry": "A", "relative_intensity": 7, "raman_active": true, "kinetic_energy": "S 87%", "motion": "stretches Zn–S"}, {"frequency_cm-1": 297, "symmetry": "A", "relative_intensity": 11, "raman_active": true, "kinetic_energy": "S 85%", "motion": "stretches Zn–S"}, {"frequency_cm-1": 299, "symmetry": "A", "relative_intensity": 4, "raman_active": true, "kinetic_energy": "S 85%", "motion": "stretches Zn–S"}, {"frequency_cm-1": 302, "symmetry": "A", "relative_intensity": 3, "raman_active": true, "kinetic_energy": "S 86%", "motion": "stretches Zn–S"}, {"frequency_cm-1": 303, "symmetry": "A", "relative_intensity": 2, "raman_active": true, "kinetic_energy": "S 88%", "motion": "stretches Zn–S"}, {"frequency_cm-1": 309, "symmetry": "A", "relative_intensity": 2, "raman_active": true, "kinetic_energy": "S 87%", "motion": "stretches Zn–S"}, {"frequency_cm-1": 311, "symmetry": "A", "relative_intensity": 13, "raman_active": true, "kinetic_energy": "S 85%", "motion": "stretches Zn–S"}, {"frequency_cm-1": 313, "symmetry": "A", "relative_intensity": 3, "raman_active": true, "kinetic_energy": "S 91%", "motion": "stretches Zn–S"}, {"frequency_cm-1": 315, "symmetry": "A", "relative_intensity": 2, "raman_active": true, "kinetic_energy": "S 86%", "motion": "stretches Zn–S"}, {"frequency_cm-1": 319, "symmetry": "A", "relative_intensity": 2, "raman_active": true, "kinetic_energy": "S 89%", "motion": "stretches Zn–S"}, {"frequency_cm-1": 325, "symmetry": "A", "relative_intensity": 4, "raman_active": true, "kinetic_energy": "S 90%", "motion": "stretches Zn–S"}, {"frequency_cm-1": 327, "symmetry": "A", "relative_intensity": 10, "raman_active": true, "kinetic_energy": "S 88%", "motion": "stretches Zn–S"}, {"frequency_cm-1": 331, "symmetry": "A", "relative_intensity": 4, "raman_active": true, "kinetic_energy": "S 89%", "motion": "stretches Zn–S"}, {"frequency_cm-1": 334, "symmetry": "A", "relative_intensity": 5, "raman_active": true, "kinetic_energy": "S 89%"}, {"frequency_cm-1": 334, "symmetry": "A", "relative_intensity": 0, "raman_active": true, "kinetic_energy": "S 92%", "motion": "stretches Zn–S"}, {"frequency_cm-1": 338, "symmetry": "A", "relative_intensity": 3, "raman_active": true, "kinetic_energy": "S 88%"}, {"frequency_cm-1": 340, "symmetry": "A", "relative_intensity": 5, "raman_active": true, "kinetic_energy": "S 90%", "motion": "stretches Zn–S"}, {"frequency_cm-1": 347, "symmetry": "A", "relative_intensity": 0, "raman_active": true, "kinetic_energy": "S 86%", "motion": "stretches Zn–S"}]}, "structure": {"cell": {"a": 6.321, "b": 6.658, "c": 10.172, "alpha": 109.11, "beta": 90.02, "gamma": 89.97}, "sites": [["Cu", "1a", 0, 0, 0], ["Cu", "1a", 0.4993, 0.8712, 0.3973], ["Zn", "1a", 0.0033, 0.2028, 0.4015], ["Zn", "1a", 0.4972, 0.265, 0.2067], ["Zn", "1a", 0.496, 0.4629, 0.5892], ["Zn", "1a", 0.4987, 0.6697, 0.0017], ["Zn", "1a", 0.9903, 0.4022, 0.7944], ["Zn", "1a", 0.9972, 0.7995, 0.598], ["In", "1a", 0.499, 0.0616, 0.7994], ["In", "1a", 0.9978, 0.5984, 0.1997], ["S", "1a", 0.3627, 0.9988, 0.0099], ["S", "1a", 0.3657, 0.4143, 0.7971], ["S", "1a", 0.3674, 0.7907, 0.5868], ["S", "1a", 0.3694, 0.1957, 0.3999], ["S", "1a", 0.3907, 0.6001, 0.2006], ["S", "1a", 0.8624, 0.88, 0.4077], ["S", "1a", 0.8675, 0.2478, 0.1984], ["S", "1a", 0.8677, 0.6714, 0.9895], ["S", "1a", 0.8672, 0.4698, 0.5974], ["S", "1a", 0.8913, 0.0678, 0.8014]], "relaxed_in": "r²SCAN", "starting_structure": "a calculated one from the Materials Project"}, "ground_state": {"method": "r²SCAN", "program": "dft", "energy_above_hull_meV_per_atom": 11, "magnetic_order": "none"}, "notes_on_the_results": {"notes": ["The second strongest line, at 256 cm⁻¹, is 82% as strong as the strongest, so a small error could make them change places.", "The Born charges, as means over directions and each element's atoms, are 0.67 for Cu, 2.00 for Zn, 2.83 for In and −1.90 for S. A line's dipole needn't follow from the mean Born charges, since their principal values run from −2.39 to −1.18 for S."]}, "run_times": {"this_property": ["r²SCAN DFPT Γ-point phonons, permittivity and Born charges with their ground state (20 atoms, 60 k-points, further k-points of its own for the field's response): 7.4 min on 16 vCPUs (AMD EPYC)."]}}